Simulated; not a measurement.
{"formula": "Li4Sn3Se8", "space_group": "R-3m", "property": "spin–orbit splittings at the band edges", "method": {"name": "r²SCAN with spin–orbit coupling", "program": "dft", "known_error": "In our tests on 11 semiconductors with no atom heavier than tellurium, r²SCAN's split-off energies were typically 5% under the measured ones (in Carrier and Wei, arXiv:cond-mat/0403409), while its gaps are usually too narrow, and its spin splittings have had only one test against measurement (Sakano et al., arXiv:1205.3005)."}, "notes": ["The bands, and so the gap, were made self-consistent with spin–orbit coupling, with no atom moved.", "The crystal has an inversion, which with time reversal keeps every level twofold, so no band's spins are split.", "Coordinates of k are in the reciprocal axes of the conventional cell."], "caution": "Some of these results are doubtful; see the notes after them.", "structure": {"cell": {"a": 7.771, "c": 20.272}, "sites": [["Li", "3a", 0, 0, 0], ["Li", "3b", 0, 0, 0.5], ["Li", "6c", 0, 0, 0.3683], ["Sn", "9d", 0.5, 0, 0.5], ["Se", "6c", 0, 0, 0.2432], ["Se", "18h", 0.1602, 0.8398, 0.0897]], "relaxed_in": "r²SCAN", "starting_structure": "a calculated one from the Alexandria database"}, "values": {"r²SCAN_gap_without_the_coupling_eV": 0.64, "r²SCAN_gap_with_the_coupling_eV": 0.62, "valence_top_at": "near k = (0, 0.28, 0.64)", "conduction_bottom_at": "Γ", "valence_spin_splitting_meV": 0, "valence_spin_splitting_coefficient_α_eV_Å": 0, "conduction_spin_splitting_meV": 0, "conduction_spin_splitting_coefficient_α_eV_Å": 0}, "ground_state": {"method": "r²SCAN", "program": "dft", "energy_above_hull_meV_per_atom": 36, "magnetic_order": "none"}, "notes_on_the_results": {"notes": ["Without the coupling, the conduction edge at Γ has three levels within 270 meV. With it, the second pair of levels there lies 63 meV higher than the first, and the third 308 meV higher. The closest fit to one threefold level has a split-off energy of 85 meV. That doesn't count as a value, since unrelated levels can fit an energy so far under their spread by chance.", "Without the coupling, the valence edge isn't a threefold level that lies clear of the other bands, so it gets no split-off energy.", "The remaining notes are on the crystal's structure and ground state.", "At its size, the gap in r²SCAN is typically 20 to 40% too narrow, by our tests, and can be under half the real one."]}, "run_times": {"this_property": ["r²SCAN+SOC single point with band energies (15 atoms, 50 k-points, with a search for the band edges over many further k-points): 12 s on 16 vCPUs (AMD EPYC)."]}}